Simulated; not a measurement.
{"formula": "AgCuSbS4", "space_group": "Imma", "property": "relaxed structure and formation energy", "method": {"name": "r²SCAN", "program": "dft", "known_error": "On compounds other than oxides and halides in our tests, it missed measured formation enthalpies by 0.06 eV per atom and volumes by 1.6% on average. Its competing phases and elements may have used any of our builds. Put on one zero, their energies agreed within 0.13 meV per atom in nine of ten, but about one magnetic run in fifty ended in another state."}, "notes": ["A learned potential took the relaxation's first steps, and DFT finished it. No distortion of lower symmetry was looked for, except any that an order of spins or orbitals brings, so the crystal may be unstable against one.", "The values with spin–orbit coupling rest on a further run, with no atom moved and the spins started along c. All the others leave it out.", "The hull is built from a list of measured and predicted phases of these elements, in the same method. Most of those were relaxed by a learned potential and then loosely by DFT, which in a few left the potential's cell as it was.", "In our tests the cohesive energies of 22 transition metals missed by 0.4 eV per atom on average, and a compound carries its elements' errors in proportion.", "The states at the Fermi level are averaged over about 0.1 eV.", "A label such as S1 counts that element's sites, in the structure's order.", "The formation energy is relative to fcc Ag, fcc Cu, rhombohedral Sb and orthorhombic S₈.", "Our list of phases has no other structure of this formula, so none was compared.", "r²SCAN can give a metal moments that are too large, or that the real one lacks, and can choose the wrong order."], "structure": {"cell": {"a": 6.977, "b": 7.296, "c": 11.399}, "sites": [["Ag", "4e", 0, 0.25, 0.6699], ["Cu", "4c", 0.25, 0.25, 0.25], ["Sb", "4a", 0, 0, 0], ["S", "8h", 0, 0.0406, 0.2249], ["S", "8i", 0.2454, 0.25, 0.5051]], "relaxed_in": "r²SCAN", "before_relaxation": {"source": "a calculated one from the Alexandria database", "space_group": "Imma", "cell": {"a": 7.029, "b": 7.282, "c": 11.643}, "sites": [["Ag", "4e", 0, 0.25, 0.6681], ["Cu", "4c", 0.25, 0.25, 0.25], ["Sb", "4a", 0, 0, 0], ["S", "8h", 0, 0.0422, 0.2256], ["S", "8i", 0.2423, 0.25, 0.504]]}}, "values": {"formation_energy_eV_per_atom": -0.158, "energy_above_hull_meV_per_atom": 78, "cohesive_energy_eV_per_atom": 3.18, "band_gap_eV": 0.0, "states_at_fermi_level_per_eV_per_atom": 0.11, "unenhanced_sommerfeld_coefficient_mJ_per_K2_per_mol_of_atoms": 0.25, "density_g_per_cm3": 4.82, "volume_Å3_per_atom": 20.73, "magnetic_order": "antiferromagnetic", "kind_of_order_is_decided_in_this_method": true, "net_moment_μB_per_formula_unit": 0.0, "formation_energy_with_spin_orbit_eV_per_atom": -0.154, "band_gap_with_spin_orbit_eV": 0.0, "states_at_fermi_level_with_spin_orbit_per_eV_per_atom": 0.11, "dimensions_of_bonding": 3, "is_polar": false, "nearest_neighbours_Å": {"Cu–S": 2.34, "Ag–S": 2.44, "Sb–S": 2.55}, "neighbours": {"Ag": "4 S (2 at 2.44 and 2 at 2.54 Å) [AgS₄, with angles of 85, 111 and 121°]", "Cu": "6 S (4 at 2.34 and 2 at 2.91 Å) [CuS₆ octahedron, uneven bonds, angles 82 to 98°]", "Sb": "6 S (4 at 2.55 and 2 at 2.58 Å) [SbS₆ octahedron, angles 87 to 93°]", "S1": "2 Cu at 2.34 Å, 1 Ag at 2.44 Å and 1 Sb at 2.58 Å", "S2": "1 Ag at 2.54 Å, 2 Sb at 2.55 Å and 1 Cu at 2.91 Å"}, "shortest_distances_of_other_pairs_Å": {"Cu–Cu": 3.49, "Sb–Sb": 3.65, "Cu–Sb": 3.81, "Ag–Ag": 3.94}, "lowest_mixture_of_other_formulas": [{"formula": "Cu9Sb4S12", "space_group": "R3", "share_of_atoms": 0.397, "formation_energy_eV_per_atom": -0.347, "structure_is_by_analogy": true}, {"formula": "AgSbS2", "space_group": "C2/c", "share_of_atoms": 0.318, "formation_energy_eV_per_atom": -0.264, "structure_is_from": "the Materials Project"}, {"formula": "AgS2", "space_group": "Pa-3", "share_of_atoms": 0.191, "formation_energy_eV_per_atom": -0.08, "structure_is_by_analogy": true}, {"formula": "S", "share_of_atoms": 0.095}], "energy_above_that_mixture_meV_per_atom": 78}, "notes_on_the_results": {"notes": ["Through its 4 S, Ag shares corners with 6 Cu and 6 Sb. Through its 6 S, Cu shares edges with 2 Cu and 4 Sb, and corners with 6 Ag. Through its 6 S, Sb shares edges with 4 Cu and 2 Sb, and corners with 6 Ag.", "It has no gap, as the valence and conduction bands overlap, by at least 0.31 eV.", "With spin–orbit coupling it has no gap, as the valence and conduction bands overlap by at least 0.31 eV. Without it there is none, as they overlap by at least 0.31 eV. The two overlaps come from different k-points, so a change in them needn't all be the coupling's."]}, "run_times": {"relaxation_and_ground_state": ["The learned potential PET-MAD, first guess at the structure, which DFT may not use (14 atoms): 14 s on 4 vCPUs (AMD EPYC).", "r²SCAN single point, 2 runs (14 atoms): 12 s (5×5×5 k-mesh, light settings) and 22 s (32 k-points, spin-polarised) on 4 vCPUs (AMD EPYC).", "r²SCAN single point, 13 runs (spin-polarised): from 9 s (14 atoms, 128 k-points, light settings) to 76 s (28 atoms, 192 k-points) on 16 vCPUs, summing to 6.5 min.", "r²SCAN relaxation (14 atoms, 128 k-points, spin-polarised, 7 steps): 23 s on 16 vCPUs (AMD EPYC).", "r²SCAN single point with band energies, 3 runs (28 atoms, 192 k-points, spin-polarised): from 85 s (bands at 20 k-points) to 2.8 min (bands at 148 k-points) on 16 vCPUs (AMD EPYC), summing to 5.6 min.", "r²SCAN single point with density of states (28 atoms, 50 k-points, 400-point k-mesh for the density of states, spin-polarised): 72 s on 16 vCPUs (AMD EPYC).", "r²SCAN+SOC single point with density of states (28 atoms, 50 k-points, 400-point k-mesh for the density of states): 3.5 min on 16 vCPUs (AMD EPYC).", "r²SCAN+SOC single point with band energies (28 atoms, 50 k-points, bands at 11 k-points): 95 s on 16 vCPUs (AMD EPYC).", "Together these used 5.0 vCPU-hours."]}}